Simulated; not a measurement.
{"formula": "V2Se3", "space_group": "P-1", "property": "orbital make-up of the electronic states", "method": {"name": "r²SCAN, with Löwdin's projections of the states", "program": "our DFT code", "known_error": "In our tests on 61 crystals, our DFT code and VASP agreed within 0.05 eV on a centre and 1 point on a share nine times in ten, but another choice of orbitals often changes a share by 10 to 60% of itself, and typically moves a centre by 0.1 eV, or by 0.3 for an early metal's d and 0.7 for a metal's p."}, "notes": ["Our DFT code projects the states on free atoms' orbitals, made orthogonal by Löwdin's method, and our own script averages over energy, so counts and shares are approximate.", "A shell's centre is the mean energy of the middle 80% of its filled states, over all its element's atoms, and its marks are the means around their 10% and 90% points. Its count includes its share of the bonds, so a formally empty shell has one too.", "Energies are from the Fermi level, and states are counted down to −17 eV. A shell may have gaps between its marks, so its centre is a mean and needn't be a level. Weight in a distant band can pull a mark far out, and the centre too.", "Densities of states are of both spins, and are converged to about 5%, except beside narrow peaks and in dips. Those at the Fermi level are averaged over about 0.1 eV, so beside a steep edge they take in its tail.", "The rest of the states lies in shells that aren't named, such as most elements' outer s, or in no orbital, as between the atoms. Most metals' empty p shells aren't projected on, so their neighbours' counts and shares take in part of that weight.", "These states are calculated without spin–orbit coupling, which would split Se 4p.", "The remaining notes are on the crystal's structure and ground state.", "Without a U, r²SCAN can turn an insulating sulfide or selenide with moments into a metal, as r²SCAN did GaV₄S₈ in our tests, though most such metals had no gap in HSE06 either.", "r²SCAN can give a metal moments that are too large, or that the real one lacks, and can choose the wrong order.", "r²SCAN's large moments on V made several metals' volumes over 5% too large in our tests."], "structure": {"cell": {"a": 6.207, "b": 6.282, "c": 6.861, "alpha": 63.46, "beta": 65.14, "gamma": 62.15}, "sites": [["V", "1a", 0, 0, 0], ["V", "1h", 0.5, 0.5, 0.5], ["V", "2i", 0.2039, 0.1752, 0.4804], ["Se", "2i", 0.0881, 0.4156, 0.7428], ["Se", "2i", 0.2276, 0.911, 0.2726], ["Se", "2i", 0.4035, 0.7483, 0.7624]], "relaxed_in": "r²SCAN", "starting_structure": "a calculated one from the Open Quantum Materials Database"}, "values": {"filled_shells": {"V 3d": {"electrons_per_atom": 3.7, "centre_eV": -1.93, "lower_mark_eV": -4.9, "upper_mark_eV": -0.4}, "Se 4p": {"electrons_per_atom": 4.6, "centre_eV": -3.34, "lower_mark_eV": -5.2, "upper_mark_eV": -1.5}}, "states_at_the_fermi_level_per_eV_per_atom": 0.25, "mean_states_per_eV_per_atom_in_ranges_from_the_fermi_level": {"−1.5 to 0 eV": 0.67, "−0.3 to 0 eV": 0.41, "0 to 0.3 eV": 0.31, "0 to 1.5 eV": 0.46}, "shares_at_the_fermi_level_percent": {"V 3d": 72, "Se 4p": 25, "the rest": 3}, "states_at_the_fermi_level_per_eV_per_atom_of_its_element": {"V 3d": 0.45, "Se 4p": 0.1}}, "ground_state": {"method": "r²SCAN", "program": "our DFT code", "energy_above_hull_meV_per_atom": 22, "magnetic_order": "ferromagnetic"}, "notes_on_the_results": {"notes": ["Within 1.5 eV of the Fermi level the density of states, per eV and atom and averaged over about 0.1 eV, is highest (0.88) at −0.80 eV. Within 1.5 eV of the Fermi level it is lowest (0.25) at the Fermi level.", "The remaining notes are on the crystal's structure and ground state.", "The crystal's relaxation began in space group R-3 with 10 atoms in the primitive cell, and didn't keep that symmetry.", "Another structure of this formula, one built by analogy in space group P-1 too but with its atoms arranged differently, lies 18 meV per atom below the crystal."]}, "run_times": {"this_property": ["Our DFT code, r²SCAN single point with density of states (40 atoms, 72 k-points, 350-point k-mesh for the density of states, spin-polarised): 18 min on 16 vCPUs (AMD EPYC)."]}}